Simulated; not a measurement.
{"formula": "Au2AgAl", "space_group": "I4/mmm", "property": "electric field gradients and quadrupole couplings", "method": {"name": "r²SCAN", "program": "dft", "known_error": "These runs use's own PAW data, which differ from the ground state's."}, "notes": ["The gradients are for atoms at rest. Vzz is the tensor's principal value of largest size. A coupling is the size of eQVzz/h, for the isotope's tabulated quadrupole moment Q (Stone, IAEA, INDC(NDS)-0833, 2021).", "Spin–orbit coupling is left out, which can move the gradients at and beside Au. In our tests it moved some heavy elements' by next to nothing, and Bi's in Bi₂Se₃ by over half."], "caution": "Some of these results are doubtful; see the notes after them.", "values": {"sites": {"Au": {"Vzz_1e21_V_per_m2": 3.91, "asymmetry": 0.0, "Vzz_axis": "along c", "isotope": "197Au", "quadrupole_coupling_size_MHz": 51.7, "highest_NQR_line_MHz": 25.8}, "Ag": {"Vzz_1e21_V_per_m2": null}, "Al": {"Vzz_1e21_V_per_m2": 0.18, "asymmetry": 0.0, "isotope": "27Al", "quadrupole_coupling_size_MHz": 0.634, "highest_NQR_line_MHz": 0.19}}}, "structure": {"cell": {"a": 4.394, "c": 6.919}, "sites": [["Au", "4d", 0, 0.5, 0.25], ["Ag", "2a", 0, 0, 0], ["Al", "2b", 0, 0, 0.5]], "relaxed_in": "r²SCAN", "starting_structure": "a calculated one from the Alexandria database"}, "ground_state": {"method": "r²SCAN", "program": "dft", "energy_above_hull_meV_per_atom": 63, "magnetic_order": "none"}, "notes_on_the_results": {"notes": ["In 10²¹ V/m², Vzz comes out as −0.14 (asymmetry 0.00) at Ag. That isn't given as a value, since it changes much with the k-points.", "At Au, a coarser mesh of k-points changes the gradient by 8%.", "By Löwdin's projections in the DFT code, Au's d orbitals hold 9.69 electrons, and dxy + dx²−y² − (dxz + dyz)/2 − dz² is +0.01, with z along the axis of Vzz. These counts move charge from anions to cations, so they compare only between sites with like neighbours, and to about 0.03 electron. A positive imbalance makes Vzz more positive, but uneven p orbitals, which aren't counted, often outweigh it.", "The gradient at Au is less sure than the known error says. Those of linear gold(I) were 11 to 38% too small, and those of square-planar gold(III) up to 1.9 mm/s off, most of all where the measured one is near zero.", "At Al, a coarser mesh of k-points may change the gradient by up to a quarter, or by 0.04 × 10²¹ V/m² where it is small.", "The remaining notes are on the crystal's structure and ground state.", "The crystal's relaxation began in space group Immm with 4 atoms in the primitive cell, and ended within 0.03 Å of the higher symmetry of space group I4/mmm.", "Another structure of this formula, one from Alexandria in space group P4/mmm, lies 51 meV per atom below the crystal."]}, "run_times": {"this_property": ["r²SCAN single point with electric field gradients (4 atoms, 15,552 k-points): 2.1 min on 4 vCPUs (Intel Xeon).", "r²SCAN single point with electric field gradients on a coarser k-mesh as a check (4 atoms, 5,760 k-points): 33 s on 4 vCPUs (Intel Xeon).", "r²SCAN single point (4 atoms, 15×15×15 k-mesh): 48 s on 4 vCPUs (Intel Xeon).", "Together these used 14 vCPU-minutes."]}}